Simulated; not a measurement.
{"formula": "MgTiCoIr", "space_group": "F-43m", "property": "Bader charges", "method": {"name": "r²SCAN, with Bader's analysis of the density", "program": "our DFT code", "known_error": "In our tests on over 100 crystals, our DFT code's and VASP's mean charges of an element differed by 0.01 e in the median, and by about 0.3 e at most, in perchlorates, where our DFT code's match a calculation with all the electrons."}, "notes": ["A Bader charge is not an oxidation state: in a salt it's usually smaller, and in an alloy it also counts how the atoms share the space.", "Our own script averages the atoms' charges, and gives any maximum of the density on a bond between two like atoms of a non-metal or metalloid to those atoms.", "Electrons between the atoms, as in an electride, count as an atom's unless the density has a maximum there.", "The values leave out spin–orbit coupling.", "The remaining notes are on the crystal's structure and ground state.", "r²SCAN puts the magnetic metals Cr, Fe and Co too low in energy beside many of their compounds, so one that has been made can seem unstable, most of all where that element is among its competing phases.", "r²SCAN can give a metal moments that are too large, or that the real one lacks, and can choose the wrong order."], "caution": "The crystal's structure or ground state is in some doubt; see the notes after the results.", "structure": {"cell": {"a": 6.07}, "sites": [["Mg", "4a", 0, 0, 0], ["Ti", "4b", 0.5, 0.5, 0.5], ["Co", "4c", 0.25, 0.25, 0.25], ["Ir", "4d", 0.75, 0.75, 0.75]], "relaxed_in": "r²SCAN", "starting_structure": "a calculated one from the Alexandria database"}, "values": {"mean_charges_e": {"Mg": 1.59, "Ti": 1.47, "Co": -0.71, "Ir": -2.36}, "mean_basin_volumes_Å3": {"Mg": 4.8, "Ti": 9.4, "Co": 15.8, "Ir": 25.9}}, "ground_state": {"method": "r²SCAN", "program": "our DFT code", "energy_above_hull_meV_per_atom": 27, "magnetic_order": "antiferromagnetic"}, "notes_on_the_results": {"notes": ["The remaining notes are on the crystal's structure and ground state.", "In its magnetic order, a distortion strains the crystal by up to 0.2%, which is averaged out in the structure that is given."]}, "run_times": {"this_property": ["Our DFT code, r²SCAN single point with Bader charges (16 atoms, 1,024 k-points, spin-polarised): 3.6 min on 16 vCPUs (AMD EPYC)."]}}